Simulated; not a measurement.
{"title": "On α-AlF₃(01-12) at its sixfold site, one Al atom takes 2 acnac in exchange for the surface's halide", "sort": "ligand exchange", "process": "A model of a step in thermal atomic layer etching. Materials and reagents are varied systematically, so this pair needn't be a known or workable etch.", "surface": "α-AlF₃(01-12) at its sixfold site. The reacting atom is one of the top Al atoms, chosen for its bonds to F. It starts with 6 F as neighbours, of which 1 F is terminal.", "notation": "Each energy is that of its equation's right side less the left, so it's negative where energy is released. What isn't in square brackets is a gas. acnac is 4-iminopent-2-en-2-olate.", "series": [{"series": "On fluorides and fluorinated surfaces, a metal atom takes 2 acnac in exchange for the surface's halide", "what_changes": "the surface", "here": "α-AlF₃(01-12) at its sixfold site"}, {"series": "On surfaces of AlF₃, a metal atom takes 2 acnac in exchange for the surface's halide", "what_changes": "the face or the site", "here": "α-AlF₃(01-12) at its sixfold site"}, {"series": "On α-AlF₃(01-12) at its sixfold site, one Al atom takes 2 of an anionic ligand in exchange for the surface's halide", "what_changes": "the ligand", "here": "acnac"}, {"series": "On α-AlF₃(01-12) at its sixfold site, one Al atom takes one acnac after another", "what_changes": "their number", "here": 2}], "method": {"slab": "The slab was cut from the crystal, at r²SCAN+rVV10's lattice, as a stoichiometric and nonpolar one whose ending the learned potential PET-MAD chose. Both its sides were relaxed in r²SCAN+rVV10 before its lowest atoms were held. For this record DFT relaxed all but the 56 held atoms of the slab's 192 (Al₄₈F₁₄₄), in a periodic cell of 13.87 by 13.87 Å at 88° (1.92 nm²) that is 30 Å high.", "dft": "Plane-wave PAW DFT in our DFT code, with a cutoff of 570 eV (around which the plane waves fade out), the Γ point alone, Gaussian smearing of 0.02 eV and a dipole correction. Each gas is one molecule in a box, at the same cutoff. Structures were converged on r²SCAN+rVV10's own forces, to 0.03 eV/Å unless a doubt says otherwise, by our optimiser, in which a learned potential only chooses the next point. Each energy is then a single point with a search for lower electronic states, magnetic ones included. The values in HSE06-D3(BJ), rev-vdW-DF2, RPBE and ωB97M-V are such single points on r²SCAN+rVV10's structures, and not those methods' own minima or saddles. RPBE has no dispersion term, so can put a state that dispersion binds, as it does a large adsorbed molecule, far too high.", "search": "Each changed surface was searched with the potential PET-MAD-S 1.6, learned from r²SCAN without spin, with D3(BJ) added, in 144 to 576 relaxations from random starts, short hot dynamics, ligands placed anew and hops of anions. Only forms in which every ligand is whole and bonded to the reacting atom, and no other metal atom has moved by over 1.6 Å, were counted. Those counts include a deeper search, from new starts and with more moves of anions, for the surface with 2 acnac on its Al atom and 2 F fewer and the surface without its Al atom and 3 F. For the surface without its Al atom and 3 F, with its other metal atoms free to change sites, DFT also relaxed a form that was found from another start. The vacancy was also searched without the limit on moves. More starts were then made from these states' forms and their relatives' (with other ligands, or more or fewer, on this slab or a like one), and most were first relaxed and ranked with a second learned potential. Such a start led DFT to the given form of [the surface with 2 acnac on its Al atom and 2 F fewer] and [the surface without its Al atom and 3 F, with its other metal atoms free to change sites]. This record's counts and times leave out that ranking, and the starts that weren't kept. Molecules' shapes and spins were searched with the learned potential OrbMol-v2. DFT relaxed the lowest one or few of each, and its own lowest is given. A lower form may exist.", "crystal": "The bulk crystal is AlF₃ in the space group R-3c, relaxed in r²SCAN+rVV10, with a 5×5×5 mesh of k-points."}, "known_errors": ["This sort missed our check against the temperatures at which chlorosilanes and TiCl₄ begin to etch fluoride powders, which tests only an order. Over 17 cases, the energy of an atom's whole removal from one flat face in r²SCAN+rVV10 put 28 of 38 like pairs (74%) in the measured order, where the mark was 75% and chance gives 50%. Those cases rest on seven slabs, and no other ligand or sort of surface was tested.", "A search with twice the effort and another seed led DFT to a form of one of the changed surfaces over 0.1 eV lower in 11 of 46 repeated cases (by up to 1.33 eV). Those repeats were made without any deeper search. On halides, slabs with 1.5 to 2.1 times the atoms changed 12 cases' energies by 0.076 eV on average (2.1% of their mean size), and by at most 0.22. VASP, on the same structures and where it found the same total moments, changed 26 cases' energies by 0.035 eV on average (1.3% of their mean size), and by at most 0.18. A finer k-mesh changed 24 cases' energies by 0.007 eV on average (0.2% of their mean size), and by at most 0.08.", "With two or more ligands on the atom, one search alone can miss a far lower form. ", "Molecules and crystals passed our check of the changes between like cases, against measured or tabulated enthalpies, which include the vibrations that these energies lack. r²SCAN+rVV10's mean errors, with their shares of the enthalpies' mean size, were 0.17 eV (5%) for 19 sublimations of halides, 0.10 eV (9%) for 13 gaseous dimers and adducts, 0.31 eV (33%) for 9 gas reactions that each exchange two to four F for Cl (half of it from InF₃ alone) and 0.33 eV (35%) for 4 reactions that form gaseous acetylacetonates. In the first two groups its values mostly lie above the enthalpies. On r²SCAN+rVV10's structures the four shares were 4, 8, 50 and 52% in HSE06-D3(BJ); 11, 10, 39 and 46% in rev-vdW-DF2; 43, 42, 41 and 53% in RPBE; 4, 5, 35 and 24% in ωB97M-V.", "Energies are electronic ones, extrapolated to no smearing, with no zero-point, thermal or entropy terms and no spin–orbit coupling. They hold for this slab and coverage, and the slab's size wasn't varied for this case.", "These are differences between minima. No barrier was calculated, nor any decomposition of the ligands, and each gas is the one written molecule, though some would condense or form larger ones."], "values": [{"quantity": "energy to take up the last ligand from its acid", "definition": "[the surface with 1 acnac on its Al atom and 1 F fewer] + Hacnac → [the surface with 2 acnac on its Al atom and 2 F fewer] + HF", "eV": {"r²SCAN+rVV10": -0.05, "HSE06-D3(BJ)": 0.0, "rev-vdW-DF2": 0.03, "RPBE": 1.28, "ωB97M-V": -0.18}, "agreement": "The 4 methods with dispersion lie on both sides of zero, and span 0.21 eV. RPBE, without dispersion, has the opposite sign to r²SCAN+rVV10."}, {"quantity": "energy for the atom to leave with its ligands", "definition": "[the surface with 2 acnac on its Al atom and 2 F fewer] → [the surface without its Al atom and 3 F] + AlF(acnac)₂", "eV": {"r²SCAN+rVV10": 5.94, "HSE06-D3(BJ)": 5.36, "rev-vdW-DF2": 4.91, "RPBE": 1.48, "ωB97M-V": 5.91}, "agreement": "The 4 methods with dispersion agree on the sign, and span 1.03 eV, or 17% of r²SCAN+rVV10's value. RPBE, without dispersion, has the same sign as r²SCAN+rVV10."}, {"quantity": "energy for the atom to leave as its plain halide", "definition": "[the starting surface] → [the surface without its Al atom and 3 F] + AlF₃", "eV": {"r²SCAN+rVV10": 5.76, "HSE06-D3(BJ)": 5.3, "rev-vdW-DF2": 4.82, "RPBE": 3.32, "ωB97M-V": 5.52}, "agreement": "The 4 methods with dispersion agree on the sign, and span 0.94 eV, or 16% of r²SCAN+rVV10's value. RPBE, without dispersion, has the same sign as r²SCAN+rVV10."}, {"quantity": "energy of the whole removal from this site", "definition": "[the starting surface] + 2 Hacnac → [the surface without its Al atom and 3 F] + AlF(acnac)₂ + 2 HF", "eV": {"r²SCAN+rVV10": 4.86, "HSE06-D3(BJ)": 4.39, "rev-vdW-DF2": 4.12, "RPBE": 3.02, "ωB97M-V": 4.63}, "agreement": "The 4 methods with dispersion agree on the sign, and span 0.74 eV, or 15% of r²SCAN+rVV10's value. RPBE, without dispersion, has the same sign as r²SCAN+rVV10."}, {"quantity": "energy of the vacancy's healing", "definition": "[the surface without its Al atom and 3 F] → [the surface without its Al atom and 3 F, with its other metal atoms free to change sites]", "eV": {"r²SCAN+rVV10": -0.78, "HSE06-D3(BJ)": -0.61, "rev-vdW-DF2": -0.77, "RPBE": -0.86, "ωB97M-V": -0.8}, "agreement": "The 4 methods with dispersion agree on the sign, and span 0.19 eV, or 24% of r²SCAN+rVV10's value. RPBE, without dispersion, has the same sign as r²SCAN+rVV10."}, {"quantity": "energy of the whole removal from the bulk crystal", "definition": "[one Al atom's share of the bulk crystal] + 2 Hacnac → AlF(acnac)₂ + 2 HF", "eV": {"r²SCAN+rVV10": 2.53, "HSE06-D3(BJ)": 2.23, "rev-vdW-DF2": 2.14, "RPBE": 1.51, "ωB97M-V": 2.36}, "agreement": "The 4 methods with dispersion agree on the sign, and span 0.39 eV, or 15% of r²SCAN+rVV10's value. RPBE, without dispersion, has the same sign as r²SCAN+rVV10."}], "notes": ["In the search for the surface with 2 acnac on its Al atom and 2 F fewer, the learned potential met a form 0.70 eV below the given one, in which a ligand was no longer bonded to the reacting atom, and which DFT didn't calculate. That form was passed over, so the state may be metastable.", "The energies of leaving and removal are to the vacancy at the atom's own site. Adding the energy of healing gives them once its neighbours have moved."], "states": {"about": "All of these are r²SCAN+rVV10's, unless a key names another method. An atom's number is its place in the cell, and a bonded neighbour is any atom within about 1.3 times the sum of the covalent radii. A slab's gap and edges are those of the whole thin slab at its k-points, surface states and underside included, so they aren't the material's own. Where a molecule has no bound empty level, its LUMO is a state of its box. The dipole is the whole cell's, and is positive where its positive end is on top. Numbers differ from state to state. Positions are those of the reacting atom, its ligands and their bonded neighbours, or of the atoms around a vacancy, with the vacuum along +z.", "each": [{"state": "the starting surface", "formula": "Al₄₈F₁₄₄", "bonded_neighbours_Å": {"Al18": "F178 1.66, F65 1.84, F117 1.84, F105 1.85, F104 1.86, F61 1.90"}, "bonds_that_tie_it_to_the_surface_Å": {"Al18": [1.84, 1.84, 1.85, 1.86, 1.9]}, "bader_charges_e": {"Al18": 2.66}, "gap_eV": {"r²SCAN+rVV10": 6.76, "HSE06-D3(BJ)": 8.2}, "band_edges_from_the_vacuum_eV": {"r²SCAN+rVV10": {"highest_filled": -10.18, "lowest_empty": -3.42}, "HSE06-D3(BJ)": {"highest_filled": -11.37, "lowest_empty": -3.17}}, "dipole_e_Å": 0.0, "positions_Å": "Al18 10.82 0.39 14.92; F61 11.07 0.01 13.07; F65 12.62 0.09 15.10; F104 11.20 2.14 14.41; F105 9.06 0.62 14.42; F117 10.52 -1.41 15.13; F178 10.53 0.81 16.50"}, {"state": "the surface with 1 acnac on its Al atom and 1 F fewer", "formula": "Al₄₈C₅H₈NOF₁₄₃", "other_starts_relaxed_by_dft_lie_higher_by_eV": [0.14, 0.16, 0.16], "bonded_neighbours_Å": {"Al18": "O192 1.75, F105 1.79, F65 1.84, F117 1.84, F104 1.86, F61 1.88"}, "bonds_that_tie_it_to_the_surface_Å": {"Al18": [1.79, 1.84, 1.84, 1.86, 1.88]}, "ligands'_bonds_to_metal_atoms_Å": ["acnac: O192–Al18 1.75, N198–Al17 1.93"], "rise_from_its_starting_place_Å": -0.06, "bader_charges_e": {"Al18": 2.66, "O192": -1.4, "N198": -1.46, "sum over the ligands": -0.78}, "gap_eV": {"r²SCAN+rVV10": 3.71, "HSE06-D3(BJ)": 4.59}, "dipole_e_Å": 1.2}, {"state": "the surface with 2 acnac on its Al atom and 2 F fewer", "formula": "Al₄₈C₁₀H₁₆N₂O₂F₁₄₂", "other_starts_relaxed_by_dft_lie_higher_by_eV": [0.08, 0.2, 0.26, 0.48], "bonded_neighbours_Å": {"Al18": "O191 1.76, O206 2.01, F116 1.78, F103 1.80, F61 1.85, F104 1.86"}, "bonds_that_tie_it_to_the_surface_Å": {"Al18": [1.78, 1.8, 1.85, 1.86]}, "ligands'_bonds_to_metal_atoms_Å": ["acnac: O191–Al18 1.76, N197–Al16 1.94", "acnac: O206–Al18 2.01, O206–Al47 1.87, N212–Al29 1.91"], "rise_from_its_starting_place_Å": -0.1, "bader_charges_e": {"Al18": 2.65, "O191": -1.41, "N197": -1.44, "O206": -1.42, "N212": -1.44, "sum over the ligands": -1.57}, "gap_eV": {"r²SCAN+rVV10": 2.92, "HSE06-D3(BJ)": 3.79}, "band_edges_from_the_vacuum_eV": {"r²SCAN+rVV10": {"highest_filled": -5.83, "lowest_empty": -2.9}, "HSE06-D3(BJ)": {"highest_filled": -6.31, "lowest_empty": -2.52}}, "dipole_e_Å": 2.14, "positions_Å": "Al16 10.99 3.83 14.77; Al18 10.78 0.43 14.81; Al29 10.73 -3.03 14.71; Al47 14.20 0.38 14.57; F61 11.14 -0.01 13.05; F103 11.30 2.08 14.32; F104 9.02 0.73 14.28; F116 10.37 -1.28 15.01; O191 10.39 1.00 16.43; C192 9.47 1.44 17.23; C193 8.34 0.50 17.54; C194 9.58 2.64 17.87; C195 10.67 3.55 17.74; C196 10.99 4.38 18.95; N197 11.39 3.71 16.66; H198 7.41 1.03 17.77; H199 8.18 -0.22 16.73; H200 8.60 -0.13 18.39; H201 8.84 2.87 18.64; H202 11.86 5.01 18.79; H203 10.13 5.02 19.17; H204 11.14 3.75 19.83; H205 12.20 4.29 16.85; O206 12.62 -0.07 15.47; C207 12.69 -0.23 16.84; C208 13.51 0.82 17.50; C209 12.15 -1.21 17.62; C210 11.58 -2.55 17.56; C211 11.64 -3.22 18.91; N212 11.10 -3.23 16.58; H213 13.16 1.82 17.23; H214 14.56 0.75 17.17; H215 13.53 0.71 18.58; H216 12.38 -0.98 18.65; H217 11.17 -4.20 18.88; H218 11.15 -2.60 19.66; H219 12.69 -3.33 19.20; H220 10.83 -4.17 16.87"}, {"state": "Hacnac", "formula": "C₅H₉NO", "bonded_neighbours_Å": {"H1": "N8 1.02"}, "bader_charges_e": {"H1": 0.51, "O2": -1.21, "N8": -1.28}}, {"state": "HF", "formula": "HF", "bonded_neighbours_Å": {"H1": "F2 0.92"}, "bader_charges_e": {"H1": 0.72, "F2": -0.72}}, {"state": "the surface without its Al atom and 3 F", "formula": "Al₄₇F₁₄₁", "other_starts_relaxed_by_dft_lie_higher_by_eV": [0.15, 0.2, 0.44], "bonded_neighbours_Å": {"F102": "Al17 1.64", "F60": "Al3 1.68", "F101": "Al16 1.64", "F114": "Al28 1.64", "F64": "Al46 1.64", "Al28": "F114 1.64, F96 1.77, F78 1.77, F134 1.78, F180 1.89", "Al16": "F101 1.64, F174 1.75, F99 1.76, F98 1.80, F100 1.91", "Al35": "F90 1.72, F100 1.73, F103 1.73, F145 1.81, F176 1.81"}, "gap_eV": {"r²SCAN+rVV10": 6.41, "HSE06-D3(BJ)": 7.8}, "dipole_e_Å": 0.45, "positions_Å": "Al16 10.98 3.91 14.67; Al28 10.68 -3.07 14.68; Al35 7.49 3.81 14.68; F60 11.13 -0.07 12.99; F64 13.54 -0.17 16.00; F101 11.34 2.49 15.40; F102 8.86 0.47 15.27; F114 10.93 -2.30 16.10"}, {"state": "AlF(acnac)₂", "formula": "AlC₁₀H₁₆N₂O₂F", "other_starts_relaxed_by_dft_lie_higher_by_eV": [0.16], "bonded_neighbours_Å": {"Al1": "F2 1.68, O18 1.88, O3 1.89, N9 1.91, N24 1.91"}, "bader_charges_e": {"Al1": 2.59, "F2": -0.89, "O3": -1.34, "N9": -1.43, "O18": -1.34, "N24": -1.43}, "homo_lumo_gap_eV": {"r²SCAN+rVV10": 3.5, "HSE06-D3(BJ)": 4.29}, "positions_Å": "Al1 11.15 9.65 7.93; F2 11.58 9.09 6.41; O3 9.51 8.74 8.06; C4 8.31 9.14 7.83; C5 7.27 8.07 7.79; C6 7.97 10.47 7.64; C7 8.91 11.51 7.71; C8 8.44 12.93 7.53; N9 10.19 11.30 7.91; H10 7.27 7.53 8.74; H11 6.27 8.46 7.60; H12 7.53 7.34 7.01; H13 6.93 10.72 7.46; H14 8.88 13.57 8.29; H15 8.77 13.30 6.56; H16 7.35 13.01 7.58; H17 10.74 12.15 7.94; O18 12.68 10.71 8.22; C19 13.76 10.46 8.86; C20 14.88 11.44 8.66; C21 13.92 9.37 9.71; C22 12.90 8.44 9.96; C23 13.15 7.32 10.91; N24 11.72 8.52 9.36; H25 14.53 12.44 8.94; H26 15.76 11.19 9.25; H27 15.14 11.47 7.60; H28 14.86 9.24 10.22; H29 12.27 7.12 11.52; H30 13.37 6.41 10.35; H31 14.00 7.52 11.57; H32 11.08 7.79 9.65"}, {"state": "AlF₃", "formula": "AlF₃", "bonded_neighbours_Å": {"Al1": "F4 1.63, F3 1.63, F2 1.63"}, "bader_charges_e": {"Al1": 2.6, "F4": -0.87}}, {"state": "the surface without its Al atom and 3 F, with its other metal atoms free to change sites", "formula": "Al₄₇F₁₄₁", "other_starts_relaxed_by_dft_lie_higher_by_eV": [0.31, 0.48, 0.61, 0.78, 0.84], "bonded_neighbours_Å": {"F64": "Al46 1.63", "Al46": "F64 1.63, F144 1.77, F167 1.80, F103 1.81, F60 1.89", "F103": "Al16 1.78, Al46 1.81", "F60": "Al3 1.78, Al46 1.89", "F115": "Al28 1.64", "Al47": "F173 1.66, F157 1.76, F78 1.77, F164 1.79, F169 1.84", "Al17": "F149 1.77, F105 1.78, F104 1.82, F143 1.90, F136 1.93, F150 1.97", "Al34": "F177 1.63, F175 1.81, F162 1.82, F180 1.83, F149 1.84"}, "gap_eV": {"r²SCAN+rVV10": 6.68, "HSE06-D3(BJ)": 8.1}, "dipole_e_Å": 0.27}]}, "run_times": ["r²SCAN+rVV10 relaxation in our DFT code, with the learned potential PET-MAD choosing the steps, 20 runs (188 to 220 atoms): 61 to 932 s each on 16 vCPUs (AMD EPYC, AMD EPYC 9755, Intel Xeon, Intel Xeon 6975P-C).", "r²SCAN+rVV10 single point in our DFT code, with a search for lower electronic states, 20 runs (188 to 220 atoms): 74 to 441 s each on 16 vCPUs (AMD EPYC, AMD EPYC 9755, Intel Xeon, Intel Xeon 6975P-C).", "search for low forms with the learned potential PET-MAD and D3(BJ), 7 runs (188 to 220 atoms): 2,370 to 6,455 s each on 16 vCPUs (AMD EPYC, Intel Xeon).", "search for low forms with the learned potential PET-MAD and D3(BJ) (192 atoms): 3,108 s on 32 vCPUs (Intel Xeon).", "rev-vdW-DF2 single point in our DFT code, with a search for lower electronic states, 5 runs (188 to 220 atoms): 55 to 212 s each on 16 vCPUs (AMD EPYC, AMD EPYC 9755, Intel Xeon 6975P-C).", "RPBE single point in our DFT code, with a search for lower electronic states, 5 runs (188 to 220 atoms): 40 to 192 s each on 16 vCPUs (AMD EPYC, AMD EPYC 9755, Intel Xeon).", "HSE06-D3(BJ) single point in our DFT code, with a search for lower electronic states (192 atoms): 16 s on one H200.", "ωB97M-V single point in our DFT code, with a search for lower electronic states (192 atoms): 45 s on one H200.", "HSE06-D3(BJ) single point in our DFT code, with a search for lower electronic states, 4 runs (188 to 220 atoms): 20 to 31 s each on one H100.", "ωB97M-V single point in our DFT code, with a search for lower electronic states, 4 runs (188 to 220 atoms): 45 to 59 s each on one H100.", "search for a molecule's low forms with the learned potential OrbMol-v2, 4 runs (2 to 32 atoms): 16 to 165 s each on 8 vCPUs (AMD EPYC, Intel Xeon).", "r²SCAN+rVV10 relaxation of a molecule in our DFT code, with the learned potential OrbMol-v2 choosing the steps, 5 runs (2 to 32 atoms): 12 to 297 s each on 16 vCPUs (AMD EPYC, Intel Xeon).", "r²SCAN+rVV10 single point of a molecule in our DFT code, with a search for lower electronic states, 3 runs (2 to 16 atoms): 29 to 53 s each on 8 vCPUs (AMD EPYC).", "rev-vdW-DF2 single point of a molecule in our DFT code, with a search for lower electronic states, 3 runs (2 to 16 atoms): 18 to 33 s each on 8 vCPUs (AMD EPYC).", "RPBE single point of a molecule in our DFT code, with a search for lower electronic states, 3 runs (2 to 16 atoms): 9 to 18 s each on 8 vCPUs (AMD EPYC).", "HSE06-D3(BJ) single point of a molecule in our DFT code, with a search for lower electronic states (16 atoms): 19 s on one H200.", "ωB97M-V single point of a molecule in our DFT code, with a search for lower electronic states (16 atoms): 20 s on one H200.", "HSE06-D3(BJ) single point of a molecule in our DFT code, with a search for lower electronic states, 2 runs (2 to 4 atoms): 19 to 20 s each on 8 vCPUs (AMD EPYC).", "ωB97M-V single point of a molecule in our DFT code, with a search for lower electronic states, 2 runs (2 to 4 atoms): 63 to 66 s each on 8 vCPUs (AMD EPYC).", "r²SCAN+rVV10 single point of a molecule in our DFT code, with a search for lower electronic states, 2 runs (32 atoms): 74 to 81 s each on 16 vCPUs (AMD EPYC).", "rev-vdW-DF2 single point of a molecule in our DFT code, with a search for lower electronic states (32 atoms): 97 s on 16 vCPUs (Intel Xeon).", "RPBE single point of a molecule in our DFT code, with a search for lower electronic states (32 atoms): 41 s on 16 vCPUs (Intel Xeon).", "HSE06-D3(BJ) single point of a molecule in our DFT code, with a search for lower electronic states (32 atoms): 14 s on one H100.", "ωB97M-V single point of a molecule in our DFT code, with a search for lower electronic states (32 atoms): 28 s on one H100.", "r²SCAN+rVV10 single point of the bulk crystal in our DFT code, with a search for lower electronic states (8 atoms): 4 s on 16 vCPUs (AMD EPYC).", "rev-vdW-DF2 single point of the bulk crystal in our DFT code, with a search for lower electronic states (8 atoms): 4 s on 16 vCPUs (AMD EPYC).", "RPBE single point of the bulk crystal in our DFT code, with a search for lower electronic states (8 atoms): 3 s on 16 vCPUs (AMD EPYC).", "HSE06-D3(BJ) single point of the bulk crystal in our DFT code, with a search for lower electronic states (8 atoms): 42 s on 16 vCPUs (AMD EPYC).", "ωB97M-V single point of the bulk crystal in our DFT code, with a search for lower electronic states (8 atoms): 23 s on one H200."]}